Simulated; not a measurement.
{"formula": "KZnInSe3", "space_group": "P2_1/m", "property": "Bader charges", "method": {"name": "r²SCAN+rVV10, with Bader's analysis of the density", "program": "our DFT code", "known_error": "In our tests on over 100 crystals, our DFT code's and VASP's mean charges of an element differed by 0.01 e in the median, and by about 0.3 e at most, in perchlorates, where our DFT code's match a calculation with all the electrons."}, "notes": ["A Bader charge is not an oxidation state: in a salt it's usually smaller, and in an alloy it also counts how the atoms share the space.", "Our own script averages the atoms' charges, and gives any maximum of the density on a bond between two like atoms of a non-metal or metalloid to those atoms.", "The remaining notes are on the crystal's structure and ground state.", "The gap in r²SCAN+rVV10 is typically 20 to 30% too narrow, by our tests."], "values": {"mean_charges_e": {"K": 0.82, "Zn": 0.77, "In": 1.25, "Se": -0.95}, "mean_basin_volumes_Å3": {"K": 21.5, "Zn": 13.6, "In": 17.0, "Se": 35.0}}, "structure": {"cell": {"a": 8.866, "b": 3.962, "c": 9.57, "beta": 106.44}, "sites": [["K", "2e", 0.2039, 0.25, 0.2428], ["Zn", "2e", 0.0837, 0.25, 0.605], ["In", "2e", 0.6627, 0.25, 0.1218], ["Se", "2e", 0.1207, 0.25, 0.8675], ["Se", "2e", 0.531, 0.25, 0.8315], ["Se", "2e", 0.793, 0.25, 0.4708]], "relaxed_in": "r²SCAN+rVV10", "starting_structure": "a calculated one from the Alexandria database"}, "ground_state": {"method": "r²SCAN+rVV10", "program": "our DFT code", "energy_above_hull_meV_per_atom": 57, "magnetic_order": "none"}, "notes_on_the_results": {"notes": ["The basins leave out 3% of the cell, where the density is under 0.001 electrons per bohr³."]}, "run_times": {"this_property": ["Our DFT code, r²SCAN+rVV10 single point with Bader charges (12 atoms, 120 k-points): 24 s on 16 vCPUs (Intel Xeon)."]}}